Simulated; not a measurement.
{"formula": "YBi2ScO6", "space_group": "R3", "property": "surface energy and band edges", "of": {"face": "(1 1 -2 3)", "terminations": ["Bi, with O at 0.53 Å beneath it as cut", "Y, with O at 0.55 Å beneath it as cut"]}, "method": {"name": "r²SCAN on a slab", "program": "dft"}, "notes": ["The slab's two sides differ, so its energy and stress are their means, and any pair of numbers is in the order of the terminations.", "The slab is bare and stoichiometric. A learned potential (PET-OMat) chose its cut.", "The values leave out spin–orbit coupling.", "The remaining notes are on the crystal's structure and ground state.", "With spin–orbit coupling a gap in r²SCAN is usually too narrow, so it needn't be nearer the real one than the gap without."], "caution": "Some of these results are doubtful; see the notes after them.", "values": {"mean_surface_energy_J_per_m2": null, "ionisation_energy_eV": null, "electron_affinity_eV": null}, "structure": {"cell": {"a": 5.905, "c": 14.752}, "sites": [["Y", "3a", 0, 0, 0], ["Bi", "3a", 0, 0, 0.2152], ["Bi", "3a", 0, 0, 0.7145], ["Sc", "3a", 0, 0, 0.5038], ["O", "9b", 0.0225, 0.4264, 0.7781], ["O", "9b", 0.0486, 0.7603, 0.6078]], "relaxed_in": "r²SCAN", "starting_structure": "a calculated one from the Alexandria database", "slab": {"atoms": 70, "thickness_A": 17.7, "surface_cell": {"a": 5.98, "b": 10.23, "gamma": 73.4}}}, "ground_state": {"method": "r²SCAN", "program": "dft", "energy_above_hull_meV_per_atom": 65, "magnetic_order": "none"}, "notes_on_the_results": {"notes": ["As cut, the slab has an electric field inside, from a polar cut or from charge that passes between its sides, and it wasn't relaxed. Another termination of this face needn't have one. Such a field tilts a slab's levels, and makes its energy depend on its thickness. So its figures are unreliable, and none is given as a value.", "The cut breaks 8.5 Bi–O (2.23 to 2.63 Å), 5.1 Y–O (2.19 to 2.34 Å) and 3.4 Sc–O (2.08 to 2.20 Å) bonds per nm², for the two new faces together.", "The remaining notes are on the crystal's structure and ground state.", "Without spin–orbit coupling, a wide gap in r²SCAN of an oxide of Bi is typically within about 10% of the measured edge of absorption."], "on_the_method": {"known_error": "None applies, since it gives no value."}}, "run_times": {"this_property": ["The learned potential PET-OMat, first guess at the structure, which DFT may not use (10 atoms): 11 s on 4 vCPUs (Intel Xeon).", "The learned potential PET-OMat, screening and relaxations of candidate slabs, 6 runs (at most 128 atoms): from 82 s (1 face) to 8.0 min (14 faces) on 16 vCPUs, summing to 21 min.", "r²SCAN single point, 26 runs: from 9 s (20 atoms, 54 k-points) to 6.4 min (120 atoms, 35 k-points, cell with vacuum) on 16 vCPUs (AMD EPYC), summing to 37 min.", "r²SCAN single point, 6 runs (10 atoms): from 8 s (80 k-points) to 15 s (108 k-points) on 4 vCPUs (AMD EPYC), summing to 61 s.", "r²SCAN relaxation in a fixed cell, 2 runs (6 k-points, cell with vacuum): 30 s (40 atoms, 9 steps) and 39 s (60 atoms, 7 steps) on 16 vCPUs (AMD EPYC).", "r²SCAN single point with band energies (60 atoms, 12 k-points, bands at 29 k-points, cell with vacuum): 85 s on 16 vCPUs (AMD EPYC).", "r²SCAN single point with band energies, 2 runs (10 atoms, bands at 1 k-point): 4 s (50 k-points) and 4 s (4×4×4 k-mesh) on 4 vCPUs (AMD EPYC).", "HSE06 single point with band energies (10 atoms, 50 k-points, bands at 2 k-points): 20 s on 16 vCPUs (AMD EPYC).", "HSE06 single point (40 atoms, 6 k-points, cell with vacuum): 2.5 min on 16 vCPUs (AMD EPYC).", "Together these used 17 vCPU-hours.", "These runs were for 8 cuts of its faces together."]}}